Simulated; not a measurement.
{"formula": "CsCeBr4", "space_group": "Cmcm", "property": "orbital make-up of the electronic states", "method": {"name": "r²SCAN+U (U = 1 eV on Ce), with Löwdin's projections of the states", "program": "dft", "known_error": "We haven't tested it with a U on an f shell, and without a U another choice of orbitals often changes a share by 10 to 60% of itself, and typically moves a centre by 0.1 eV, or by 0.3 for an early metal's d and 0.7 for a metal's p."}, "notes": ["The DFT code projects the states on free atoms' orbitals, made orthogonal by Löwdin's method, and our own script averages over energy, so counts and shares are approximate.", "A shell's centre is the mean energy of the middle 80% of its filled states, over all its element's atoms, and its marks are the means around their 10% and 90% points. Its count includes its share of the bonds, so a formally empty shell has one too.", "Energies are from the valence-band top, and states are counted down to −12 eV, or −17 for Cs 5p, Ce 5d and Br 4p. A shell may have gaps between its marks, so its centre is a mean and needn't be a level. Weight in a distant band can pull a mark far out, and the centre too.", "The U lowers the filled states of the shell that it acts on and raises the empty ones, so these figures depend on its size.", "The shares of the highest filled and the lowest empty state are means over any states that are degenerate with them. Those within 0.3 eV can differ, since a flatter band nearby can outweigh that state.", "The rest of the states lies in shells that aren't named, such as most elements' outer s, or in no orbital, as between the atoms. Most metals' empty p shells aren't projected on, so their neighbours' counts and shares take in part of that weight.", "The empty d shell of Cs isn't projected on, so the other atoms' shares take in part of that weight.", "The d shell of Ce is wide enough to take in part of the neighbours' states, so its weight in the filled states can be too high.", "These states are calculated without spin–orbit coupling, which would split Br 4p, Ce 4f and Cs 5p.", "The remaining notes are on the crystal's structure and ground state.", "In our tests on UO₂, CeO₂ and CeF₃, the gap in r²SCAN+U was about 1 to 3 eV too narrow (against the measured gaps in Chen and Kaltsoyannis, J. Phys. Chem. C 126, 11426, 2022; Lukens et al., Chemical Science, 2023; and Itoh et al., Journal of Luminescence, 2009).", "r²SCAN+U can choose the wrong magnetic order, or give one to a crystal that really has none."], "caution": "The crystal's structure or ground state is in some doubt; see the notes after the results.", "structure": {"cell": {"a": 5.932, "b": 21.82, "c": 8.284}, "sites": [["Cs", "4c", 0, 0.3324, 0.25], ["Ce", "4c", 0, 0.097, 0.25], ["Br", "4a", 0, 0, 0], ["Br", "4c", 0, 0.5928, 0.25], ["Br", "8f", 0, 0.1869, 0.004]], "relaxed_in": "r²SCAN+U (U = 1 eV on Ce)", "starting_structure": "a calculated one from the Alexandria database"}, "values": {"filled_shells": {"Cs 5p": {"electrons_per_atom": 6.0, "centre_eV": -7.53, "lower_mark_eV": -7.6, "upper_mark_eV": -7.5}, "Ce 5d": {"electrons_per_atom": 1.6, "centre_eV": null, "lower_mark_eV": null, "upper_mark_eV": -2.0}, "Ce 4f": {"electrons_per_atom": 1.2, "centre_eV": -0.14, "lower_mark_eV": -1.8, "upper_mark_eV": 0.0}, "Br 4p": {"electrons_per_atom": 5.5, "centre_eV": -2.08, "lower_mark_eV": -3.1, "upper_mark_eV": -1.4}}, "shares_within_0.3_eV_of_the_valence_band_top_percent": {"Ce 4f": 100}, "shares_within_0.3_eV_of_the_conduction_band_bottom_percent": {"Ce 4f": 96, "Br 4p": 2, "Ce 5d": 1, "the rest": 1}, "shares_of_the_highest_filled_state_percent": {"Ce 4f": 100}, "shares_of_the_lowest_empty_state_percent": {"Ce 4f": 97, "Br 4p": 1, "Ce 5d": 1, "the rest": 1}}, "ground_state": {"method": "r²SCAN+U", "program": "dft", "energy_above_hull_meV_per_atom": 55, "magnetic_order": "antiferromagnetic", "kind_of_order_is_decided_in_this_method": false}, "notes_on_the_results": {"notes": ["Part of Ce 5d lies far down, among the s bands, which pull its lower mark down to −13.6 eV, and can pull its centre too, which comes out at −3.73 eV, so neither is given as a value.", "The highest energy at which Cs 5p holds most of the states is −7.47 eV, and the next band begins 3.70 eV above that.", "The remaining notes are on the crystal's structure and ground state.", "The magnetic order is undecided, since the states that were compared may fill their orbitals differently.", "The electrons with a U may settle in several states, and this is the lowest that a search found in this cell."]}, "run_times": {"this_property": ["r²SCAN+U single point with density of states (24 atoms, 3×3×3 k-mesh, 175-point k-mesh for the density of states, spin-polarised): 4.8 min on 16 vCPUs (Intel Xeon)."]}}